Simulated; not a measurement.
{"formula": "PbGaCl3", "space_group": "C2/m", "property": "electric field gradients and quadrupole couplings", "method": {"name": "r²SCAN+rVV10", "program": "dft", "known_error": "In our tests on 74 crystals, 83 quadrupole couplings of various elements lay typically 10% from the measured ones, and within 25% four times in five, though small ones can be far off."}, "notes": ["The gradients are for atoms at rest. Vzz is the tensor's principal value of largest size. A coupling is the size of eQVzz/h, for the isotope's tabulated quadrupole moment Q (Stone, IAEA, INDC(NDS)-0833, 2021). A site's number counts its element's sites in the structure's order.", "Spin–orbit coupling is left out, which can move the gradients at and beside Pb. In our tests it moved some heavy elements' by next to nothing, and Bi's in Bi₂Se₃ by over half.", "We haven't compared a gradient at Pb with measurement, so the known error doesn't cover it.", "The remaining notes are on the crystal's structure and ground state.", "Without spin–orbit coupling, the gap in r²SCAN+rVV10 of a halide of Tl or Pb is typically about 10% too narrow.", "With spin–orbit coupling a gap in r²SCAN+rVV10 is usually too narrow, so it needn't be nearer the real one than the gap without."], "structure": {"cell": {"a": 16.855, "b": 4.346, "c": 9.234, "beta": 120.73}, "sites": [["Pb", "4i", 0.1565, 0, 0.0654], ["Ga", "4i", 0.3887, 0, 0.5582], ["Cl", "4i", 0.0368, 0, 0.2175], ["Cl", "4i", 0.2693, 0, 0.6772], ["Cl", "4i", 0.3478, 0, 0.1472]], "relaxed_in": "r²SCAN+rVV10", "starting_structure": "a calculated one from the Alexandria database"}, "values": {"sites": {"Pb": {"Vzz_1e21_V_per_m2": -2.13, "asymmetry": 0.03}, "Ga": {"Vzz_1e21_V_per_m2": -2.25, "asymmetry": 0.66, "isotope": "69Ga", "quadrupole_coupling_size_MHz": 9.3, "highest_NQR_line_MHz": 4.98}, "Cl1": {"Vzz_1e21_V_per_m2": -2.11, "asymmetry": 0.79, "Vzz_axis": "towards a neighbouring Pb", "isotope": "35Cl", "quadrupole_coupling_size_MHz": 4.17, "highest_NQR_line_MHz": 2.29}, "Cl2": {"Vzz_1e21_V_per_m2": -1.5, "asymmetry": 0.19, "Vzz_axis": "at 40° to its shortest bond (to Ga)", "isotope": "35Cl", "quadrupole_coupling_size_MHz": 2.97, "highest_NQR_line_MHz": 1.49}, "Cl3": {"Vzz_1e21_V_per_m2": -2.47, "asymmetry": 0.52, "Vzz_axis": "at 69° to its shortest bond (to Pb)", "isotope": "35Cl", "quadrupole_coupling_size_MHz": 4.89, "highest_NQR_line_MHz": 2.55}}}, "ground_state": {"method": "r²SCAN+rVV10", "program": "dft", "energy_above_hull_meV_per_atom": 106, "magnetic_order": "none"}, "notes_on_the_results": {"notes": ["By Löwdin's projections, Cl1's p orbital along the axis of Vzz holds 1.83 electrons, and the two across it 1.79 each on average; Cl2's p orbital along the axis of Vzz holds 1.82 electrons, and the two across it 1.80 each on average; Cl3's p orbital along the axis of Vzz holds 1.85 electrons, and the two across it 1.80 each on average. These counts move charge from anions to cations, so they compare only between sites with like neighbours, and to about 0.03 electron. In our tests an imbalance of under 0.2 electron followed the gradient poorly."]}, "run_times": {"this_property": ["r²SCAN+rVV10 single point with electric field gradients (10 atoms, 135 k-points): 4 s on 16 vCPUs (AMD EPYC).", "r²SCAN+rVV10 single point (10 atoms, 135 k-points): 15 s on 16 vCPUs (Intel Xeon).", "Together these used 5.1 vCPU-minutes."]}}